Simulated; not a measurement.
{"formula": "U3Pt3Sb4", "space_group": "I-43d", "property": "electric field gradients and quadrupole couplings", "method": {"name": "r²SCAN", "program": "dft", "known_error": "In our tests on 74 crystals, none a known magnet or with a U, 83 quadrupole couplings lay typically 10% from the measured ones, but small ones can be far off, and in four salts with nearly degenerate d orbitals Fe's Mössbauer splittings were mostly 1.6 to 3 times too large."}, "notes": ["The gradients are for atoms at rest. Vzz is the tensor's principal value of largest size. A coupling is the size of eQVzz/h, for the isotope's tabulated quadrupole moment Q (Stone, IAEA, INDC(NDS)-0833, 2021).", "Spin–orbit coupling is left out, which can move the gradients at and beside U, Pt and Sb. In our tests it moved some heavy elements' by next to nothing, and Bi's in Bi₂Se₃ by over half.", "The remaining notes are on the crystal's structure and ground state.", "A partly filled 5f shell has several states in r²SCAN, and a calculation can end in one that is up to 0.1 eV per atom above the lowest, with another gap and another ranking of the magnetic orders.", "The ground state's moments on uranium are the spins alone, without the orbital moments that spin–orbit coupling brings. The real moments on uranium, and their order, may be quite different, or they may vanish.", "r²SCAN can choose the wrong magnetic order, or give one to a crystal that really has none."], "caution": "Some of these results are doubtful; see the notes after them.", "structure": {"cell": {"a": 9.782}, "sites": [["U", "12a", 0.375, 0, 0.25], ["Pt", "12b", 0.875, 0, 0.25], ["Sb", "16c", 0.0866, 0.0866, 0.0866]], "relaxed_in": "r²SCAN", "starting_structure": "a calculated one from the Materials Project"}, "values": {"sites": {"U": {"Vzz_1e21_V_per_m2": null}, "Pt": {"Vzz_1e21_V_per_m2": null}, "Sb": {"Vzz_1e21_V_per_m2": -17.7, "asymmetry": 0.01, "Vzz_axis": "along ⟨111⟩", "isotope": "121Sb", "quadrupole_coupling_size_MHz": 232, "highest_NQR_line_MHz": 69.7}}}, "ground_state": {"method": "r²SCAN", "program": "dft", "energy_above_hull_meV_per_atom": 0, "magnetic_order": "antiferromagnetic"}, "notes_on_the_results": {"notes": ["In 10²¹ V/m², Vzz comes out as −11.5 (asymmetry 0.84) at U. That isn't given as a value, since the f shell may be partly filled, and this calculation can't be relied on for which of its orbitals are filled.", "In 10²¹ V/m², Vzz comes out as +2.7 (asymmetry 0.74) at Pt. That isn't given as a value, since it's what is left of large parts that cancel, on which our codes have disagreed.", "Among the atoms of Sb, Vzz lies along 8 different directions.", "By Löwdin's projections, Sb's p orbital along the axis of Vzz holds 1.25 electrons, and the two across it 1.11 each on average. These counts move charge from anions to cations, so they compare only between sites with like neighbours, and to about 0.03 electron. In our tests an imbalance of under 0.2 electron followed the gradient poorly.", "The gradients are those of the magnetic state, whose order, uneven filling of the orbitals or slight distortion can give a site a gradient or an asymmetry that the structure's symmetry forbids. Where it makes a site's atoms differ, the largest is given. Vzz runs from −11.5 to −4.1 at U and from +1.76 to +2.70 at Pt. An NQR line leaves out the hyperfine field of that order, which would split it.", "Where the asymmetry is near 1, Vzz's sign and axis say little.", "The remaining notes are on the crystal's structure and ground state.", "In its magnetic order, a distortion shifts atoms by up to 0.02 Å, which is averaged out in the structure that is given.", "The ground state's band edges weren't searched for again with spin–orbit coupling, so its gap with that may be too wide.", "Without spin–orbit coupling, a narrow gap in r²SCAN of a compound of Sb, Te, Hg or Tl can be too wide as well as too narrow."]}, "run_times": {"this_property": ["r²SCAN single point with electric field gradients (20 atoms, 128 k-points, spin-polarised): 11 min on 16 vCPUs (AMD EPYC).", "r²SCAN single point (20 atoms, 128 k-points, spin-polarised): 14 min on 16 vCPUs (AMD EPYC).", "Together these used 6.6 vCPU-hours."]}}